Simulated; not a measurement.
{"formula": "BaBiO2(NO3)", "space_group": "Cm", "property": "effective masses", "method": {"name": "r²SCAN without spin–orbit coupling or phonons, as the bare bands' conductivity masses, averaged over each edge's carriers at 300 K", "program": "The DFT code and BoltzTraP2 26.3.1"}, "notes": ["A carrier's mass is the harmonic mean over directions.", "The distance to the next band is the least at one k-point, among the states within 0.1 eV of the edge.", "Coordinates of k are in the reciprocal axes of the conventional cell."], "caution": "Some of these results are doubtful; see the notes after them.", "values": {"electron_mass_mₑ": 5.9, "electron_masses_by_direction_mₑ": {"along b": 3.5, "at 12° from the normal to the ab plane": 5.9, "at 12° from a": 20}, "electron_density_of_states_mass_mₑ": 6.6, "effective_density_of_conduction_states_at_300_K_per_cm3": 4.2e+20, "conduction_bottom_at": "Γ", "distance_to_the_next_conduction_band_eV": 0.15, "hole_mass_mₑ": 2.6, "hole_masses_by_direction_mₑ": {"at 2° from c": 2.1, "at 2° from the normal to the bc plane": 2.5, "along b": 3.7}, "hole_density_of_states_mass_mₑ": 2.5, "effective_density_of_valence_states_at_300_K_per_cm3": 1e+20, "valence_top_at": "zone-boundary point k = (0, 0, 0.5)", "distance_to_the_next_valence_band_eV": 0.43}, "structure": {"cell": {"a": 5.741, "b": 15.434, "c": 6.007, "beta": 90.62}, "sites": [["Ba", "4b", 0, 0.1521, 0], ["Bi", "4b", -0.0065, 0.3138, 0.4985], ["N", "2a", 0.4594, 0, 0.0297], ["N", "2a", 0.9763, 0, 0.5332], ["O", "2a", 0.0717, 0, 0.7238], ["O", "2a", 0.2788, 0, 0.1454], ["O", "4b", 0.0472, 0.4293, 0.972], ["O", "4b", 0.2421, 0.2496, 0.7216], ["O", "4b", 0.2443, 0.2515, 0.2758], ["O", "4b", 0.4291, 0.4295, 0.4418]], "relaxed_in": "r²SCAN", "starting_structure": "a calculated one from the Alexandria database"}, "ground_state": {"method": "r²SCAN", "program": "dft", "energy_above_hull_meV_per_atom": 0, "magnetic_order": "none"}, "notes_on_the_results": {"notes": ["The remaining notes are on the crystal's structure and ground state.", "Without spin–orbit coupling, a wide gap in r²SCAN of an oxide of Bi is typically within about 10% of the measured edge of absorption."], "on_the_method": {"known_error": "We have no test on bands as narrow as its electrons', whose masses depend strongly on the functional, and whose real carriers often hop as small polarons, while in our tests the holes' masses of nine semiconductors were 13% off HSE06's."}}, "run_times": {"this_property": ["r²SCAN single point with band energies, 5 runs (16 atoms, 36 k-points): from 11 s (bands at 52 k-points) to 30 s (bands at 291 k-points) on 16 vCPUs (AMD EPYC), summing to 98 s.", "r²SCAN single point with band energies (16 atoms, 36 k-points, bands at 1 k-point): 19 s on 4 vCPUs (AMD EPYC).", "BoltzTraP2, band interpolation and Boltzmann transport (16 atoms, 3 bands, 367 irreducible k-points): 6 s on 4 vCPUs (AMD EPYC).", "Together these used 28 vCPU-minutes."]}}